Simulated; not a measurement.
{"formula": "PtCrO4", "space_group": "I4_1md", "property": "band gap", "method": {"name": "HSE06, without phonons or spin–orbit coupling", "program": "dft", "known_error": "In our tests HSE06 and r²SCAN disagreed on which magnets are half-metals, as on Co₂MnSi and Co₂FeSi, and we have no test of one spin's gap against measurement."}, "notes": ["HSE06 exaggerates a metal's splitting of the spins, and can make a half-metal of one that really has no such gap, or no moments.", "The calculation keeps the crystal's symmetry, so it could miss a gap that needs orbitals or charges to order, or atoms to pair.", "The remaining notes are on the crystal's structure and ground state.", "Without a U, r²SCAN can turn an insulating oxide or halide with moments into a metal.", "r²SCAN can give a metal moments that are too large, or that the real one lacks, and can choose the wrong order."], "structure": {"cell": {"a": 6.335, "c": 6.086}, "sites": [["Pt", "4a", 0, 0, 0], ["Cr", "4a", 0, 0, 0.4927], ["O", "8b", 0, 0.3031, 0.5043], ["O", "8b", 0, 0.3096, 0.99]], "relaxed_in": "r²SCAN", "starting_structure": "a calculated one, made by putting other elements into a structure from the Materials Project or the Crystallography Open Database and relaxing it with the learned potential PET-OMat"}, "values": {"band_gap_eV": 0.0, "gap_of_one_spin_eV": 2.62}, "ground_state": {"method": "r²SCAN", "program": "dft", "energy_above_hull_meV_per_atom": 0, "band_gap_eV": 0.0, "band_gap_with_spin_orbit_eV": 0.0, "magnetic_order": "ferromagnetic"}, "notes_on_the_results": {"notes": ["It is a half-metal in HSE06: the minority spin has a gap of 2.62 eV, with the Fermi level about 0.3 eV above the gap's lower edge.", "In r²SCAN it is a half-metal too."]}, "run_times": {"this_property": ["HSE06 single point with band energies, 2 runs (12 atoms, 5×5×5 k-mesh, bands at 12 k-points, spin-polarised): 2.2 to 4.2 min each on 16 vCPUs.", "PBEsol+U single point, 4 runs (12 atoms, 3×3×3 k-mesh, spin-polarised): 4 to 14 s each on 4 vCPUs (Intel Xeon), summing to 32 s.", "PBEsol+U search for the lowest filling of the orbitals (12 atoms, 3×3×3 k-mesh, spin-polarised, light settings): 21 s on 4 vCPUs (AMD EPYC 9R45).", "Together these used 1.8 vCPU-hours."]}}